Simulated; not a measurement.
{"formula": "Al4Sb3As", "space_group": "P-43m", "property": "band gap's change with temperature", "method": {"name": "the non-adiabatic theory of Allen, Heine and Cardona, with r²SCAN's electrons and harmonic phonons from displaced atoms in a supercell, and a learned potential's thermal expansion", "program": "VASP 6.6.1, with our DFT code for the Born charges, the electronic permittivity and the expansion's effect on the gap; UPET 0.3.1 for the learned potentials; phonopy 4.13.0 to test the phonons; and our own scripts for the force constants, the longest polar waves, Fröhlich's estimate and the expansion", "known_error": "In our tests on tetrahedral group IV, III–V and II–VI semiconductors, 12 slopes near 300 K were typically 12% off measurement, mostly too gentle, and 15 zero-point shifts 40% off (most against the values in Miglio et al., arXiv:2011.12765), mostly too large in size, but other crystals may err far more: in LiH the method missed nearly all of the gap's measured fall from 0 to 300 K."}, "notes": ["Each shift, and each change of the cell, is from the static crystal, whose atoms are at rest. A band edge's shift is positive upward in energy. The edges' wave vectors are the ground state's, and a real or warm crystal may order its valleys otherwise. Excitons, spin–orbit coupling and the phonons' anharmonicity are left out.", "The thermal expansion is by the quasi-harmonic approximation to first order, in the learned potential PET-OMAD, on a structure that the potential relaxed and DFT didn't. Its strains are put on the cell that is given, and DFT gives their effect on the gap.", "Such potentials' expansions are typically 10 to 20% off measurement, and sometimes far more.", "The phonons were calculated in one supercell, of 64 atoms and with one wave vector for its electrons, and interpolated to a mesh of 16×16×16, with a correction for longer polar waves.", "With Sb, spin–orbit coupling can change an edge and its shift.", "The vibrations are calculated without rVV10, in the cell that was relaxed with it.", "Fröhlich's binding, αħω, is what the field of the polar phonons alone would give a carrier at its band edge, and is only for comparison. Its mass is the square of the mean of √m over directions and over the edge's bands, a polar phonon's energy from the edge.", "The gap at 300 K is the ground state's gap without spin–orbit coupling plus the shift, so it has that gap's error.", "The remaining notes are on the crystal's structure and ground state.", "Without spin–orbit coupling, a narrow gap in r²SCAN+rVV10 of a compound of Sb, Te, Hg or Tl can be too wide as well as too narrow.", "With spin–orbit coupling a gap in r²SCAN+rVV10 is usually too narrow, so it needn't be nearer the real one than the gap without."], "structure": {"cell": {"a": 6.035}, "sites": [["Al", "4e", 0.2402, 0.2402, 0.2402], ["Sb", "3c", 0, 0.5, 0.5], ["As", "1a", 0, 0, 0]], "relaxed_in": "r²SCAN+rVV10", "starting_structure": "an ordered model of a disordered alloy, made by putting other elements into a structure from the Materials Project or the Crystallography Open Database and relaxing it with the learned potential PET-OMat"}, "values": {"slope_at_300_K_meV_per_K": -0.35, "zero_point_shift_meV": -58, "shift_at_300_K_meV": -132, "change_from_0_to_300_K_meV": -74, "band_gap_at_300_K_in_r²SCAN+rVV10_eV": 1.01, "by_vibrations_at_a_fixed_lattice": {"slope_at_300_K_meV_per_K": -0.33, "zero_point_shift_meV": -48, "shift_at_300_K_meV": -119}, "by_thermal_expansion": {"slope_at_300_K_meV_per_K": -0.03, "zero_point_shift_meV": -10, "shift_at_300_K_meV": -13}, "valence_edge_at_a_fixed_lattice": {"at": "Γ", "slope_at_300_K_meV_per_K": 0.19, "zero_point_shift_meV": 29, "shift_at_300_K_meV": 68}, "conduction_edge_at_a_fixed_lattice": {"at": "R", "slope_at_300_K_meV_per_K": -0.14, "zero_point_shift_meV": -19, "shift_at_300_K_meV": -50}, "frohlich_coupling": {"hole": 0.16, "electron": 0.1}, "frohlich_binding_meV": {"hole": 7, "electron": 5}, "frohlich_mass_m_e": {"hole": 0.45, "electron": 0.19}, "mean_electronic_permittivity": 9.8, "mean_static_permittivity": 11.3, "mean_polar_phonon_meV": 43, "mean_phonon_meV": 26, "rms_displacement_along_one_axis_pm": {"Al": {"0 K": 5.3, "300 K": 10.0}, "As": {"0 K": 4.3, "300 K": 9.2}, "Sb": {"0 K": 3.9, "300 K": 9.4}}, "volume_change_in_a_learned_potential_percent": {"0 K": 0.42, "300 K": 0.54}}, "ground_state": {"method": "r²SCAN+rVV10", "program": "our DFT code", "energy_above_hull_meV_per_atom": 25, "band_gap_eV": 1.14, "band_gap_with_spin_orbit_eV": 0.96, "magnetic_order": "none"}, "notes_on_the_results": {"notes": ["A second learned potential, PET-MAD, gives its own expansion, likewise of a structure that it relaxed, which moves the gap by −10 meV at 0 K and −13 meV at 300 K, with a slope of −0.029 meV/K.", "Halving that mesh moves the shifts at 0 and 300 K by 3 and 0 meV, and the slope by 0.01 meV/K.", "In VASP's runs for the vibrations, the gap between the wave vectors of the ground state's edges is 1.15 eV before any shift."]}, "run_times": {"this_property": ["Our DFT code, r²SCAN single point (8 atoms, 5×5×5 k-mesh): 5 s on 4 vCPUs (AMD EPYC).", "Our DFT code, r²SCAN DFPT permittivity and Born charges with their ground state (8 atoms, 5×5×5 k-mesh, 5×5×5 k-mesh for the density and further k-points of its own for the field's response): 13 s on 16 vCPUs (AMD EPYC).", "The learned potential PET-OMAD, relaxation, and quasi-harmonic phonons in supercells (8-atom unit cell): 49 s on 4 vCPUs (Intel Xeon).", "Our DFT code, r²SCAN+rVV10 single point, 7 runs (8 atoms, 256 k-points): 7 to 18 s each on 4 vCPUs, summing to 68 s.", "Our DFT code, r²SCAN+rVV10 single point with band energies, 9 runs (8 atoms, 54 k-points): from 4 s (bands at 2 k-points) to 10 s (bands at 26 k-points) on 4 vCPUs (AMD EPYC), summing to 69 s.", "The learned potential PET-MAD, relaxation, and quasi-harmonic phonons in supercells (8-atom unit cell): 2.2 min on 4 vCPUs (AMD EPYC)."]}}